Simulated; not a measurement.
{"formula": "HfTaV4", "space_group": "F-43m", "property": "optical response and colour of a metal", "method": {"name": "r²SCAN", "program": "dft", "known_error": "In our tests on 21 metals, its reflectance near 633 nm missed the measured one by 4 percentage points in the median, but by 19 to 28 in copper, TiN and AuAl₂, and in an earlier test by 38 in VN."}, "notes": ["The spectrum is that of independent particles, without local fields or spin–orbit coupling. The free electrons' damping isn't calculated, but taken as 0.1 eV. The transitions between bands are smeared by 0.1 eV, and their lifetimes, which would smooth peaks and dips, are left out.", "A reflectance is a flat surface's at normal incidence, and the colour is that of its mirror reflection in daylight. They and ε are means over polarisations. The film is free-standing and has that mean ε, and the sunlight is AM1.5G. The sphere is far smaller than the wavelength, and a value for a range is a mean over photon energy.", "These are the figures of the magnetic order that is given, and can change much with that order. The plasma energy and colour can be far off if the moments are false.", "The lowest plasmon is taken as the first energy at which ε₁ rises through zero with an ε₂ under 2, or under 5 if that zero is sharp. The strongest peak of energy loss can lie far higher. Over 8 eV ε₁ often grazes zero, so the plasmon can be many eV wide, and another zero could have counted. Its energy hasn't been tested against measurement."], "caution": "The crystal's structure or ground state is in some doubt; see the notes after the results.", "values": {"unscreened_plasma_energy_of_free_electrons_eV": 3.16, "lowest_plasmon_eV": 19.93, "interband_onset_eV": null, "reflectance_percent": {"450 nm": 63, "550 nm": 65, "633 nm": 61, "650 nm": 60}, "permittivity_at_633_nm": {"ε1": 7.5, "ε2": 38}, "interband_ε2": {"0.5 eV": 94, "0.75 eV": 48, "1 eV": 38, "1.25 eV": 32, "1.5 eV": 30, "2 eV": 39, "3 eV": 18, "5 eV": 10}, "colour_CIELAB": {"L*": 84, "a*": -4, "b*": 1, "C*": 4}, "sunlight_absorbed_by_an_opaque_piece_percent": 37, "daylight_through_a_10_nm_film_percent": 10, "absorption_of_a_small_sphere_in_water_um2_per_um3": {"400 to 700 nm": 9.7, "700 to 1350 nm": 4.0}, "mean_interband_ε2_from_800_to_2500_nm": 43}, "structure": {"cell": {"a": 7.2}, "sites": [["Hf", "4a", 0, 0, 0], ["Ta", "4c", 0.25, 0.25, 0.25], ["V", "16e", 0.625, 0.625, 0.625]], "relaxed_in": "r²SCAN", "starting_structure": "a calculated one from the Materials Project"}, "ground_state": {"method": "r²SCAN", "program": "dft", "energy_above_hull_meV_per_atom": 48, "magnetic_order": "ferromagnetic", "kind_of_order_is_decided_in_this_method": false}, "notes_on_the_results": {"notes": ["The mean ε₁ first rises through zero at 1.13 eV, but with an ε₂ of 36 that is too damped to count as a plasmon. The lowest zero that is sharp, or has little loss, is the plasmon at 19.93 eV.", "Up to 8 eV, the mean ε₂ of the transitions between bands has a local peak of 39 at 2.1 eV. It is already over 1 at 0.3 eV, the lowest energy that is looked at, so no onset is given. A clear window, in which it stays under 1 just above the plasmon, is looked for only where the plasmon lies under 5 eV.", "The absorption of a small sphere of it in water has no strong, clear peak between 0.5 and 5 eV, but rises to 52 μm² per μm³ by 5 eV. The sphere's plasmon needs ε₁ near −3.5 and a small ε₂.", "The remaining notes are on the crystal's structure and ground state.", "The magnetic order is undecided, since the lowest states are too close to rank with confidence. DFT often gives a metal weak moments that the real one lacks, so this one's may not be real."]}, "run_times": {"this_property": ["r²SCAN single point with independent-particle optics (6 atoms, 1,024 k-points, 106 bands, k·p interpolation between the k-points, spin-polarised): 78 s on 4 vCPUs (AMD EPYC)."]}}